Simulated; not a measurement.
{"material": "amorphous SiO₂/largely crystalline HfO₂ with an oxide layer of 75% Lu and 25% Ge", "family": "dipole layers between amorphous silica and largely crystalline hafnia", "design": {"dopant": "Ge", "codopant": "Lu", "share": 75}, "added_cations_1e14_per_cm2": {"Ge": 1.81, "Lu": 5.44}, "method": "Learned potentials made this structure. NEP89 quenched the two films, and PET-MAD relaxed them, and then, with every mass set to 25 u, melted the middle of the stack at 5000 K, held it at 3200 K for 4.5 ps, cooled it to 1400 K in 9 ps and then to 100 K, and relaxed it. r²SCAN at 500 eV (PAW, Γ point, dipole correction) then relaxed it for up to 12 steps, towards 0.12 eV/Å. Atoms tagged 0 stayed where the potentials put them, and those tagged 2 moved as one body. The undoped stacks' and crystalline oxides' values were calculated beforehand in the DFT code, with the same PAW files. A threshold shift is the vacuum step of a blank, which is the same stack with a layer of HfO₂, less this stack's.", "check_against_measurements": "This method missed its check: for six elements, differences between mean shifts were 0.32 V off, where 0.25 was allowed and predicting no change gives 0.44. That supports a large change's direction, and not its size. The other quantities are unchecked. No measured shift was compared for Ge. No measured shift was compared for Lu.", "limits": "There is no silicon channel, gate metal or fixed charge, and the layer was put at the interface by hand. The potentials have no explicit long-range electrostatics. PET-MAD's energies favour large dipoles more than r²SCAN's do, so it probably exaggerates differences between layers. The slab's free faces can set its gap. The melt's height is fixed by an assumed volume for each oxide, which the added thickness mostly repeats.", "note": "This is one small glass. Its step scatters from glass to glass by 0.6 to 1.2 V, depending on the layer, so only the mean of many is a prediction. A state's shares are as the DFT code divides it among the atoms, and another division would give other shares.", "zero_of_the_shifts": "The blank only adds HfO₂ to HfO₂, which should shift nothing, yet its vacuum step lies 0.26 ± 0.05 V from that of the stack with no layer, for an unknown cause. So the zero of these shifts is unsure by about that much, and those from the blank were mostly more negative than the measured ones. This layer's mean shift is negative from the blank and positive from the stack with no layer, so the calculation doesn't show which way it moves a threshold.", "threshold_shift_of_all_cells_V": {"mean": -0.256, "standard_error": 0.082, "cells": 127, "mean_from_the_stack_with_no_layer": 0.015}, "r2SCAN": {"vacuum_step_hafnia_less_silica_eV": -0.885, "slab_gap_eV": 4.124, "highest_filled_state_shares": {"O": 0.94, "Si": 0.0, "Hf": 0.05, "Lu": 0.01, "Ge": 0.0}, "lowest_empty_state_shares": {"O": 0.46, "Si": 0.0, "Hf": 0.54, "Lu": 0.0, "Ge": 0.0}, "threshold_shift_V": -0.205, "largest_force_left_eV_per_angstrom": 0.529, "dopants": {"Ge": {"effective_coordination_number": 3.97, "oxygen_bond_angstrom": 1.756, "share_of_its_oxygens_on_Si": 0.12, "share_of_its_oxygens_on_Hf": 0.75}, "Lu": {"effective_coordination_number": 4.97, "oxygen_bond_angstrom": 2.208, "share_of_its_oxygens_on_Si": 0.48, "share_of_its_oxygens_on_Hf": 0.52}}, "Si_O_Si_bridges": 45, "oxygens_on_one_Si": 7, "O_O_bonds": 0}, "structure_from_the_learned_potentials": {"cell_angstrom": [10.5, 10.5, 29.0], "elements": "O O O Si O O Si Si O O O O O O Si O O Si Si O O O Si O O Si Si Si Si O O O Si Si O O O O O O O O O Si O Si O O O O O O Si Si Si O Si O Si O Si O O Si O Si Si O O O O O O O Hf Hf O O O Hf O O O Hf O Hf Hf O O O O Hf O Hf O O Hf O Hf O Hf O O Hf O Hf O O O O O O Hf O O O O Hf Hf Hf O O O O O Hf O Hf O O O Hf Hf Hf O O Hf O Hf O O O O O Lu O O O O Lu O O Ge Lu O O O O O Lu O Ge Lu Lu O", "tags": "010101000100110001111001111100000010100001110011001100111000000011110011212111122111122221111111211112222122122221112211222111121211211221221121111111111111111111111", "positions_angstrom": [[1.491, 1.993, 8.821], [2.52, 4.386, 10.193], [9.067, 2.102, 5.316], [6.585, 8.974, 10.723], [9.126, 8.83, 7.473], [1.066, 5.745, 11.829], [10.117, 4.784, 8.197], [3.852, 3.66, 6.484], [1.049, 8.034, 7.54], [5.027, 8.456, 10.354], [8.272, 7.332, 5.473], [5.706, 0.946, 8.042], [7.34, 2.15, 9.743], [0.315, 10.149, 8.926], [5.2, 6.271, 7.099], [8.322, 10.027, 5.278], [3.523, 3.583, 8.044], [0.63, 0.972, 9.755], [1.198, 2.504, 13.218], [0.451, 3.371, 12.072], [7.885, 1.403, 12.153], [2.605, 4.09, 5.572], [10.39, 8.672, 8.476], [1.555, 0.542, 11.021], [7.619, 7.754, 10.756], [8.438, 2.277, 10.937], [7.208, 0.352, 13.153], [10.191, 4.714, 11.394], [1.323, 4.971, 5.947], [8.034, 4.657, 5.669], [4.728, 7.453, 6.093], [4.507, 6.543, 8.546], [7.152, 0.854, 8.794], [3.943, 8.838, 6.389], [2.664, 7.254, 10.136], [4.949, 4.838, 6.395], [10.245, 4.663, 9.766], [9.481, 3.463, 7.493], [6.614, 1.457, 5.597], [8.233, 0.871, 7.574], [0.058, 4.29, 5.207], [7.162, 10.006, 9.649], [6.75, 1.948, 16.806], [3.885, 7.85, 9.229], [1.112, 4.947, 7.575], [1.286, 8.006, 5.927], [9.774, 1.638, 10.302], [3.612, 1.98, 10.304], [4.82, 10.1, 5.962], [6.773, 6.34, 7.36], [8.591, 3.799, 11.51], [10.057, 7.746, 9.75], [9.26, 3.594, 5.876], [5.319, 1.043, 6.452], [2.751, 3.011, 9.333], [3.716, 5.995, 12.092], [3.014, 1.062, 11.521], [9.29, 6.03, 7.558], [9.034, 8.709, 5.848], [0.013, 8.662, 5.199], [8.076, 6.075, 6.476], [2.578, 8.879, 5.539], [1.52, 6.485, 5.45], [8.101, 0.973, 5.952], [6.53, 9.634, 12.218], [2.537, 5.79, 11.046], [9.221, 7.634, 11.14], [9.179, 6.076, 11.705], [3.565, 8.89, 7.968], [4.25, 2.17, 6.056], [3.803, 10.368, 12.241], [7.938, 6.585, 16.172], [6.648, 5.489, 23.094], [4.24, 2.444, 15.689], [3.936, 5.726, 23.194], [4.408, 9.749, 19.473], [4.746, 7.08, 16.252], [9.425, 2.486, 15.774], [1.648, 8.382, 17.522], [4.053, 1.824, 23.234], [7.96, 0.375, 23.236], [6.107, 0.321, 19.623], [10.162, 10.207, 16.433], [9.218, 10.31, 19.724], [3.151, 5.084, 18.169], [6.718, 7.417, 22.408], [1.154, 3.682, 21.625], [5.014, 7.439, 23.627], [10.234, 3.607, 23.214], [0.715, 10.445, 19.539], [1.57, 6.817, 19.972], [9.215, 8.087, 16.851], [3.268, 0.567, 18.449], [1.496, 10.435, 17.543], [8.063, 1.383, 20.789], [10.313, 7.813, 15.15], [9.31, 9.197, 23.029], [5.064, 2.832, 19.094], [3.231, 2.996, 18.388], [1.584, 2.109, 17.112], [8.627, 4.678, 16.092], [7.776, 8.175, 23.801], [8.063, 6.3, 21.263], [8.926, 5.226, 22.788], [5.443, 2.073, 21.801], [7.025, 2.294, 18.901], [2.467, 2.233, 22.152], [4.646, 5.514, 21.379], [4.347, 8.016, 18.655], [2.082, 5.139, 22.631], [2.731, 0.116, 23.393], [8.235, 9.13, 21.319], [6.138, 3.995, 21.646], [0.566, 1.134, 13.709], [3.152, 9.759, 21.039], [9.758, 8.654, 12.225], [10.009, 6.886, 23.274], [3.926, 9.053, 22.864], [4.95, 6.149, 18.001], [3.016, 8.15, 15.708], [4.383, 3.774, 23.709], [5.244, 0.134, 23.354], [7.771, 3.414, 22.692], [9.86, 6.403, 18.097], [2.028, 3.351, 19.805], [8.393, 5.574, 19.352], [5.593, 4.52, 17.0], [9.137, 1.918, 22.571], [7.347, 3.918, 20.14], [10.458, 0.469, 23.181], [6.738, 6.394, 18.841], [8.348, 0.69, 16.195], [6.58, 0.234, 21.728], [1.423, 6.361, 18.053], [8.564, 0.984, 18.238], [2.629, 7.467, 23.09], [1.44, 0.337, 21.66], [0.225, 4.651, 16.579], [1.046, 6.944, 21.882], [5.551, 8.888, 21.461], [0.086, 1.899, 21.139], [10.21, 5.145, 21.108], [0.588, 8.913, 21.997], [2.095, 6.378, 16.048], [10.474, 9.612, 13.937], [9.336, 5.182, 14.214], [2.766, 2.109, 12.797], [6.1, 0.992, 14.106], [6.258, 6.883, 13.367], [7.559, 5.225, 13.075], [2.335, 7.857, 13.844], [8.27, 3.98, 17.965], [5.781, 3.188, 15.91], [0.874, 6.102, 14.339], [4.64, 9.021, 14.576], [1.367, 3.537, 14.496], [2.523, 10.168, 15.764], [8.418, 10.386, 14.159], [7.016, 3.944, 14.832], [6.38, 7.868, 15.228], [9.02, 8.736, 18.715], [0.585, 3.032, 16.023], [4.008, 0.668, 14.401], [4.269, 7.982, 12.672], [7.605, 9.276, 16.381]]}, "structure_after_r2SCAN": {"cell_angstrom": [10.5, 10.5, 29.0], "elements": "O O O Si O O Si Si O O O O O O Si O O Si Si O O O Si O O Si Si Si Si O O O Si Si O O O O O O O O O Si O Si O O O O O O Si Si Si O Si O Si O Si O O Si O Si Si O O O O O O O Hf Hf O O O Hf O O O Hf O Hf Hf O O O O Hf O Hf O O Hf O Hf O Hf O O Hf O Hf O O O O O O Hf O O O O Hf Hf Hf O O O O O Hf O Hf O O O Hf Hf Hf O O Hf O Hf O O O O O Lu O O O O Lu O O Ge Lu O O O O O Lu O Ge Lu Lu O", "tags": "010101000100110001111001111100000010100001110011001100111000000011110011212111122111122221111111211112222122122221112211222111121211211221221121111111111111111111111", "positions_angstrom": [[1.491, 1.993, 8.821], [2.48, 4.391, 10.168], [9.067, 2.102, 5.316], [6.541, 8.964, 10.704], [9.126, 8.83, 7.473], [0.995, 5.754, 11.77], [10.117, 4.784, 8.197], [3.852, 3.66, 6.484], [1.049, 8.034, 7.54], [4.983, 8.469, 10.328], [8.272, 7.332, 5.473], [5.706, 0.946, 8.042], [7.319, 2.199, 9.672], [0.3, 10.149, 8.95], [5.2, 6.271, 7.099], [8.322, 10.027, 5.278], [3.523, 3.583, 8.044], [0.587, 0.995, 9.76], [1.173, 2.61, 13.212], [0.38, 3.384, 12.034], [7.641, 1.49, 12.079], [2.605, 4.09, 5.572], [10.39, 8.672, 8.476], [1.508, 0.6, 11.038], [7.587, 7.757, 10.709], [8.358, 2.309, 10.913], [7.149, 0.34, 13.081], [10.1, 4.718, 11.377], [1.323, 4.971, 5.947], [8.034, 4.657, 5.669], [4.728, 7.453, 6.093], [4.507, 6.543, 8.546], [7.152, 0.854, 8.794], [3.943, 8.838, 6.389], [2.63, 7.253, 10.108], [4.949, 4.838, 6.395], [10.201, 4.656, 9.758], [9.481, 3.463, 7.493], [6.614, 1.457, 5.597], [8.233, 0.871, 7.574], [0.058, 4.29, 5.207], [7.148, 10.018, 9.658], [6.318, 1.97, 16.63], [3.864, 7.845, 9.218], [1.112, 4.947, 7.575], [1.286, 8.006, 5.927], [9.707, 1.62, 10.325], [3.611, 1.995, 10.282], [4.82, 10.1, 5.962], [6.773, 6.34, 7.36], [8.533, 3.828, 11.488], [10.044, 7.699, 9.706], [9.26, 3.594, 5.876], [5.319, 1.043, 6.452], [2.738, 3.018, 9.322], [3.606, 5.996, 12.097], [2.966, 1.141, 11.514], [9.29, 6.03, 7.558], [9.034, 8.709, 5.848], [0.013, 8.662, 5.199], [8.076, 6.075, 6.476], [2.578, 8.879, 5.539], [1.52, 6.485, 5.45], [8.101, 0.973, 5.952], [6.444, 9.645, 12.175], [2.47, 5.791, 11.014], [9.189, 7.65, 11.09], [9.141, 6.11, 11.707], [3.565, 8.89, 7.968], [4.25, 2.17, 6.056], [3.735, 10.442, 12.25], [7.71, 6.609, 15.899], [5.955, 5.416, 22.854], [4.024, 2.515, 15.258], [3.242, 5.653, 22.953], [3.782, 9.598, 19.277], [4.472, 6.839, 15.934], [9.113, 2.514, 15.64], [0.769, 8.282, 17.328], [3.359, 1.751, 22.993], [7.266, 0.302, 22.995], [5.457, 0.163, 19.394], [9.797, 10.267, 16.259], [8.576, 10.192, 19.487], [2.662, 4.97, 18.027], [6.024, 7.344, 22.167], [0.46, 3.609, 21.384], [4.321, 7.366, 23.386], [9.54, 3.534, 22.973], [0.088, 10.381, 19.33], [0.964, 6.687, 19.757], [9.013, 8.133, 16.642], [2.717, 0.545, 18.428], [0.986, 10.342, 17.41], [7.38, 1.321, 20.542], [10.038, 7.823, 14.885], [8.617, 9.124, 22.788], [4.543, 2.78, 19.006], [2.698, 2.892, 18.307], [1.275, 1.976, 16.902], [8.524, 4.754, 16.118], [7.083, 8.102, 23.56], [7.37, 6.226, 21.022], [8.233, 5.153, 22.547], [4.75, 2.0, 21.56], [6.51, 2.294, 18.687], [1.773, 2.16, 21.911], [3.953, 5.44, 21.138], [3.518, 8.088, 17.968], [1.388, 5.066, 22.39], [2.037, 0.043, 23.152], [7.542, 9.057, 21.078], [5.444, 3.922, 21.405], [0.623, 1.246, 13.835], [2.459, 9.619, 20.801], [9.748, 8.723, 12.1], [9.316, 6.813, 23.033], [3.232, 8.98, 22.623], [4.412, 6.044, 17.744], [2.812, 8.109, 15.72], [3.69, 3.701, 23.468], [4.55, 0.061, 23.113], [7.078, 3.34, 22.452], [9.308, 6.219, 17.755], [1.386, 3.301, 19.602], [7.789, 5.574, 19.152], [5.13, 4.42, 16.925], [8.444, 1.845, 22.33], [6.735, 3.937, 19.934], [9.765, 0.396, 22.94], [6.134, 6.431, 18.617], [7.904, 0.735, 15.927], [5.886, 0.16, 21.487], [0.926, 6.189, 17.854], [7.998, 0.887, 18.022], [1.936, 7.394, 22.849], [0.746, 0.264, 21.42], [0.032, 4.45, 16.716], [0.352, 6.871, 21.641], [4.857, 8.815, 21.22], [-0.61, 1.829, 20.898], [9.519, 5.094, 20.855], [-0.106, 8.84, 21.756], [1.774, 6.388, 15.936], [10.461, 9.653, 13.864], [9.244, 5.135, 14.205], [2.714, 2.235, 12.729], [6.142, 0.855, 14.218], [6.1, 6.966, 13.232], [7.454, 5.309, 13.09], [2.126, 7.95, 13.754], [7.755, 3.949, 17.798], [5.502, 3.268, 15.697], [0.704, 6.208, 14.102], [4.405, 9.008, 14.578], [1.21, 3.679, 14.464], [2.266, 10.085, 15.759], [8.44, 10.432, 13.951], [6.779, 4.048, 14.753], [6.156, 7.835, 15.135], [8.479, 8.562, 18.55], [0.306, 2.942, 15.832], [3.837, 0.607, 14.406], [4.096, 8.005, 12.637], [7.361, 9.297, 16.134]]}, "run_times": ["melt and quench of 2 cells with the learned potential PET-MAD, 64 runs (165 atoms): 2,014 to 6,081 s each on 4 vCPUs (AMD EPYC, Intel Xeon).", "r²SCAN relaxation, 128 runs (165 atoms): 111 to 1,196 s each on 16 vCPUs (AMD EPYC, Intel Xeon).", "HSE06 single point, 4 runs (165 atoms): 721 to 975 s each on 16 vCPUs (AMD EPYC, Intel Xeon)."]}